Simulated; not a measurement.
{"step": "C• + HF → C–F + H", "site": "a dangling bond on C, backed by three C (a C on a Si site of the top layer)", "place": "0.9 Å into the 4H-SiC from interface 1, the Si face, (0001), of 4H-SiC under SiO₂", "stack": "SiO₂ on the polar faces of 4H-SiC (model 4)", "series": ["a molecule that passivates one dangling bond and frees an H atom (at H183, a dangling bond on C, backed by three C (a C on a Si site of the top layer)) in a stack of SiO₂ on the polar faces of 4H-SiC (model 4), by the molecule"], "model": "The clean cell has 280 atoms and is 11.1 × 11.1 Å in the plane. It repeats 15 Å of 4H-SiC and 11 Å of amorphous SiO₂, with no vacuum. In the plane the 4H-SiC has r²SCAN's lattice constant (a = 3.078 Å). The film is one small, fully bonded network of about 2.3 g/cm³, which stands in for the glass. Interface 1 has 11 Si–O bonds to the film, with one C adatom on a hollow between three Si (the H3 site) and one C atom on a Si site of the top plane. Interface 2 has six C–Si and three C–O bonds to the film. The cell is one of 48 networks that were annealed by switching bonds under a model of springs, with eight H atoms on chosen sorts of site. The learned potential PET-MAD relaxed the lowest, and r²SCAN chose among eight for a low energy, a clean gap, a small field in the channel and a usual density. The cell was aged until 47 anneals and pushes with PET-MAD proposed nothing that r²SCAN put 0.01 eV lower. r²SCAN then relaxed its atoms and its period. A real interface has many local structures, and this is only one.", "method": "Plane-wave PAW DFT in our DFT code, with waves that fade out about a cutoff of 510 eV and end at 561, the one k-point (¼, ¼, ¼) and 0.01 eV of Gaussian smearing. A model of springs sketched routes for this step, with its possible partners and the sides from which they meet. A learned potential followed those, and proposed 2 routes. The meta-GGA r²SCAN took a single point at each one's top, and relaxed the ends of each, with all atoms free in a fixed lattice. It ran a climbing-image nudged elastic band of five inner images on 1 of them. The screened hybrid HSE06 then relaxed that route's ends and band again. The values in the double range-separated hybrid HISS and the long-range corrected hybrid LC-ωPBE are single points on HSE06's structures. The values in r²SCAN+rVV10 and the GGA RPBE are single points on r²SCAN's structures. The periodic images of each stage's fitted dipole are removed by this study's own model of layered dielectrics. Every functional's start, top and end were solved with a search for lower electronic states. This is one step at one site of one model, and another mechanism can be lower. The energies have no vibrations, tunnelling or temperature.", "known_errors": "Against 10 measured activation energies of H₂'s reaction with dangling bonds and of the H's loss, with zero-point terms, HSE06 was 0.35 eV off on average (16% of their size). That missed our marks, but beat predicting no change between like cases. The others' mean misses were: HISS 0.36 eV (17%), r²SCAN 0.39 eV (18%). At the Si and Ge of a channel, its barriers counted from H₂ in the gas were on average 0.33 eV too low (21%), and its energies to free an H atom 0.48 eV too high (18%). Some of the measured barriers count from H₂ dissolved in the oxide, which could move that first error by 0.1 eV (6%) either way. Those are all in Si, SiGe, SiC or SiO₂, and no other material's, passivant's or step's energy was checked. In 162 cases drawn at random, a wider search from another seed found a top over 0.1 eV lower in r²SCAN for 11, by up to 1.05 eV (65% of its barrier). In 124 cases, VASP's r²SCAN barrier on the same structures differed by 0.01 eV on average (0.9%). A site alone was relaxed once from the clean stack's structure, with no search for lower forms. ", "conventions": "The reaction energy is the end's less the start's. Each is this route's own local minimum, with the reactants or the products side by side, and their lowest form can lie well under it. Atoms keep their numbers in the clean stack, but for added ones and the site's own H, which follow those, and z runs across the layers. Each near atom is given in one periodic image, so a bond may cross the cell's edge. An IAO charge is an atom's charge in our DFT code's intrinsic atomic orbitals.", "bonds_in_HSE06": {"broken": ["F281–H282"], "formed": ["C169–F281"]}, "barrier_eV": {"HSE06": 2.69, "HISS": 2.89, "LC-ωPBE": 2.82, "r²SCAN": 2.49, "r²SCAN+rVV10": 2.44, "RPBE": 2.47}, "reverse_barrier_eV": {"HSE06": 0.97, "HISS": 1.17, "LC-ωPBE": 1.25, "r²SCAN": 0.78, "r²SCAN+rVV10": 0.77, "RPBE": 0.68}, "reaction_energy_eV": {"HSE06": 1.72, "HISS": 1.73, "LC-ωPBE": 1.57, "r²SCAN": 1.71, "r²SCAN+rVV10": 1.67, "RPBE": 1.79}, "eV over the neutral dangling bond alone and HF in the gas": {"start": {"HSE06": -0.03, "HISS": -0.08, "LC-ωPBE": -0.03, "r²SCAN": -0.25, "r²SCAN+rVV10": -0.43, "RPBE": 0.33}, "top": {"HSE06": 2.66, "HISS": 2.81, "LC-ωPBE": 2.79, "r²SCAN": 2.24, "r²SCAN+rVV10": 2.01, "RPBE": 2.8}, "end": {"HSE06": 1.69, "HISS": 1.64, "LC-ωPBE": 1.54, "r²SCAN": 1.46, "r²SCAN+rVV10": 1.24, "RPBE": 2.13}}, "eV over the neutral passivated site alone and a free H atom": {"start": {"HSE06": -1.57, "HISS": -1.59, "LC-ωPBE": -1.43, "r²SCAN": -1.72, "r²SCAN+rVV10": -1.77, "RPBE": -1.48}, "top": {"HSE06": 1.12, "HISS": 1.3, "LC-ωPBE": 1.39, "r²SCAN": 0.76, "r²SCAN+rVV10": 0.67, "RPBE": 0.99}, "end": {"HSE06": 0.15, "HISS": 0.13, "LC-ωPBE": 0.15, "r²SCAN": -0.01, "r²SCAN+rVV10": -0.1, "RPBE": 0.31}}, "reaction_energy_between_the_separated_parts_eV": {"HSE06": 1.54, "HISS": 1.51, "LC-ωPBE": 1.4, "r²SCAN": 1.47, "r²SCAN+rVV10": 1.34, "RPBE": 1.82}, "agreement_of_the_functionals": {"spread_of_the_barrier": "0.45 eV, or 17% of HSE06's barrier", "all_give_the_reaction_energy_one_sign": true}, "paths": {"HSE06": {"distance_along_it_angstrom": [0.0, 0.78, 1.54, 2.21, 2.85, 3.49, 4.21], "uncorrected_energy_eV": [0.0, 0.04, 0.25, 0.51, 2.69, 1.8, 1.72], "lengths_angstrom": {"C169–F281": [3.59, 3.03, 2.68, 2.41, 1.67, 1.38, 1.39], "F281–H282": [0.94, 0.93, 0.92, 0.92, 1.32, 2.13, 2.65]}}, "r²SCAN": {"distance_along_it_angstrom": [0.0, 0.66, 1.52, 2.15, 2.76, 3.3, 4.04], "uncorrected_energy_eV": [0.0, 0.03, 0.25, 0.48, 2.49, 1.8, 1.71], "lengths_angstrom": {"C169–F281": [3.54, 3.06, 2.65, 2.4, 1.69, 1.4, 1.4], "F281–H282": [0.94, 0.94, 0.93, 0.92, 1.36, 2.06, 2.62]}}}, "hydrogen's_vibrations_in_r²SCAN": {"moving_atoms_with_all_others_held": ["H282"], "harmonic_modes_per_cm": {"start": [606, 733, 3483], "top": ["940i", 437, 570], "end": [251, 352, 461]}, "zero_point_energy_to_add_eV": {"barrier": {"H": -0.237, "D": -0.167}, "reverse_barrier": {"H": -0.004, "D": -0.003}, "reaction_energy": {"H": -0.233, "D": -0.165}}}, "rates": {"about": "Estimates as (kT/h) exp(−barrier/kT), with any zero-point term above, and with no entropy or tunnelling. They are for atoms that already lie as at that end, so the supply of a reactant isn't in them. A barrier under 0.15 eV has none, nor has a path with no top between its ends, or an end that is held or that lies over a dip. The isotope ratio is from the harmonic partition functions of the modes above. An error of 0.1 eV is a factor of 18 at 125 °C, and of 6 at 400 °C.", "forward at 125 °C": {"log10_per_second": {"HSE06": -18.1, "HISS": -20.7, "LC-ωPBE": -19.8, "r²SCAN": -15.6, "r²SCAN+rVV10": -15.0, "RPBE": -15.3}, "spread_in_decades": 5.7, "rate_over_that_with_D_for_every_moving_H": 6.9}, "forward at 400 °C": {"log10_per_second": {"HSE06": -5.2, "HISS": -6.7, "LC-ωPBE": -6.2, "r²SCAN": -3.7, "r²SCAN+rVV10": -3.3, "RPBE": -3.6}, "spread_in_decades": 3.4, "rate_over_that_with_D_for_every_moving_H": 3.1}, "reverse at 125 °C": {"log10_per_second": {"HSE06": 0.7, "HISS": -1.8, "LC-ωPBE": -2.9, "r²SCAN": 3.1, "r²SCAN+rVV10": 3.2, "RPBE": 4.4}, "spread_in_decades": 7.3, "rate_over_that_with_D_for_every_moving_H": 1.4}, "reverse at 400 °C": {"log10_per_second": {"HSE06": 5.9, "HISS": 4.4, "LC-ωPBE": 3.8, "r²SCAN": 7.3, "r²SCAN+rVV10": 7.4, "RPBE": 8.1}, "spread_in_decades": 4.3, "rate_over_that_with_D_for_every_moving_H": 1.4}}, "electrons_in_HSE06": {"gap of 4H-SiC, eV": 3.13, "start": {"iao_charges": {"F281": -0.51, "H282": 0.46, "C169": 0.01}, "hirshfeld_spins": {"C169": 0.57}, "localised orbitals over the valence edge of 4H-SiC": [{"eV": 1.09, "spin": "up", "filling": 1.0, "largest_shares": {"C169": 0.44}}, {"eV": 3.44, "spin": "down", "filling": 0.0, "largest_shares": {"C169": 0.2, "Si137": 0.03, "Si138": 0.03, "Si140": 0.03}}]}, "top": {"iao_charges": {"F281": -0.38, "H282": 0.1, "C169": 0.24}, "hirshfeld_spins": {"H282": 0.44, "C169": 0.2, "F281": 0.07}, "localised orbitals over the valence edge of 4H-SiC": [{"eV": 1.55, "spin": "up", "filling": 1.0, "largest_shares": {"H282": 0.48, "C169": 0.17, "F281": 0.08}}, {"eV": 4.31, "spin": "down", "filling": 0.0, "largest_shares": {"C169": 0.13, "H282": 0.08, "F281": 0.03}}]}, "end": {"iao_charges": {"F281": -0.31, "H282": 0.01, "C169": 0.36}, "hirshfeld_spins": {"H282": 0.77}, "localised orbitals over the valence edge of 4H-SiC": [{"eV": -1.17, "spin": "up", "filling": 1.0, "largest_shares": {"H282": 0.36}}]}}, "ends_in_HSE06": {"start": [{"atom": "F281", "bonds_angstrom": {"H282": 0.938}}, {"atom": "H282", "bonds_angstrom": {"F281": 0.938}}, {"atom": "C169", "bonds_angstrom": {"C153": 1.572, "C152": 1.578, "C155": 1.578}, "bond_angles_degrees": [117.2, 117.8, 117.9]}], "end": [{"atom": "F281", "bonds_angstrom": {"C169": 1.385}}, {"atom": "H282", "bonds_angstrom": {}}, {"atom": "C169", "bonds_angstrom": {"F281": 1.385, "C152": 1.63, "C153": 1.632, "C155": 1.632}, "bond_angles_degrees": [104.8, 104.9, 105.7, 113.0, 113.6, 113.7]}]}, "near_atoms_in_HSE06_angstrom": {"start": {"H282": [0.19, -1.3, -0.09], "F281": [-0.17, -0.59, 0.41], "O280": [2.12, 0.92, 1.08], "O249": [-0.27, 2.12, 1.37], "Si190": [1.0, 1.44, 2.11], "O264": [-2.09, -1.64, -1.08], "O246": [1.16, -2.41, -0.93], "C169": [0.28, 0.56, -2.96], "O229": [0.32, 0.31, 3.0], "O225": [-2.61, 0.98, -0.96], "Si214": [-3.05, -0.49, -0.39], "O271": [-3.0, -0.57, 1.19], "O226": [2.74, -1.63, 1.01], "C152": [-0.1, -0.95, -3.19], "Si177": [1.12, -2.34, -2.6], "C153": [-0.84, 1.63, -3.24], "Si202": [2.39, -2.88, 0.06], "O252": [0.47, -2.27, 2.94], "Si194": [-0.27, -1.01, 3.64], "C155": [1.78, 0.99, -3.19], "Si167": [-2.63, 1.26, -2.6], "Si170": [-0.55, 3.44, -2.68], "Si173": [2.31, 2.76, -2.67], "Si137": [-0.14, -1.14, -5.14], "Si138": [-0.98, 1.78, -5.16], "Si140": [1.97, 1.05, -5.12], "C124": [0.29, 0.56, -5.8]}, "top, those over 0.1 Å from the start": {"H282": [0.0, 0.0, 0.0], "F281": [0.23, 0.43, -1.22]}, "end, those over 0.1 Å from the start": {"H282": [-0.25, -1.0, 0.67], "F281": [0.28, 0.56, -1.41], "C169": [0.29, 0.56, -2.8]}}, "run_times": ["r²SCAN relaxation in our DFT code (280 atoms): 35 s on 16 vCPUs (AMD EPYC).", "r²SCAN single point with a search for lower states in our DFT code, 6 runs (279 to 281 atoms): 120 to 354 s each on 16 vCPUs (AMD EPYC, AMD EPYC 9755, Intel Xeon 6975P-C).", "sketches of the reaction's routes from a model of springs: 3 s on 2 vCPUs (AMD EPYC).", "searches for saddles and their ends with a learned potential, and not DFT (281 atoms): 64 s on one shared H100.", "r²SCAN single point in our DFT code, 2 runs (281 atoms): 65 to 105 s each on 16 vCPUs (AMD EPYC).", "r²SCAN relaxation of a reaction's end in our DFT code, 6 runs (279 to 281 atoms): 74 to 250 s each on 16 vCPUs (AMD EPYC, Intel Xeon, Intel Xeon 6975P-C).", "r²SCAN elastic band in our DFT code (281 atoms): 1,669 s on 16 vCPUs (AMD EPYC).", "HSE06 relaxation in our DFT code (280 atoms): 266 s on 16 vCPUs (AMD EPYC).", "HSE06 single point with a search for lower states in our DFT code, 2 runs (279 to 280 atoms): 27 to 32 s each on one H200.", "HSE06 relaxation of a reaction's end in our DFT code, 3 runs (280 to 281 atoms): 207 to 1,397 s each on 16 vCPUs (AMD EPYC, Intel Xeon).", "HSE06 elastic band in our DFT code (281 atoms): 202 s on one H100.", "HSE06 single point with a search for lower states in our DFT code, 2 runs (281 atoms): 510 to 830 s each on 32 vCPUs (AMD EPYC, Intel Xeon).", "HSE06 single point with a search for lower states in our DFT code, 2 runs (280 to 281 atoms): 34 s each on one H100.", "HSE06 relaxation of a reaction's end in our DFT code (279 atoms): 21 s on one H200.", "HISS single point with a search for lower states in our DFT code, 3 runs (281 atoms): 648 to 1,317 s each on 32 vCPUs (AMD EPYC 9755, Intel Xeon).", "HISS single point with a search for lower states in our DFT code, 2 runs (279 to 280 atoms): 42 to 51 s each on one H200.", "HISS single point with a search for lower states in our DFT code (280 atoms): 61 s on one H100.", "RPBE single point with a search for lower states in our DFT code, 6 runs (279 to 281 atoms): 58 to 311 s each on 16 vCPUs (AMD EPYC, AMD EPYC 9755, Intel Xeon).", "r²SCAN+rVV10 single point with a search for lower states in our DFT code, 6 runs (279 to 281 atoms): 80 to 674 s each on 16 vCPUs (AMD EPYC, Intel Xeon, Intel Xeon 6975P-C).", "LC-ωPBE single point with a search for lower states in our DFT code, 2 runs (281 atoms): 1,676 to 2,508 s each on 32 vCPUs (AMD EPYC, AMD EPYC 9755).", "LC-ωPBE single point with a search for lower states in our DFT code, 2 runs (279 to 280 atoms): 65 to 71 s each on one H200.", "LC-ωPBE single point with a search for lower states in our DFT code, 2 runs (280 to 281 atoms): 71 to 78 s each on one H100.", "r²SCAN displacements of hydrogen in our DFT code, 3 runs (281 atoms): 426 to 599 s each on 16 vCPUs (AMD EPYC 9755, Intel Xeon, Intel Xeon 6975P-C)."]}